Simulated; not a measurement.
{"formula": "Y2Ni4InSi3", "space_group": "P-4m2", "property": "optical response and colour of a metal", "method": {"name": "r²SCAN", "program": "dft", "known_error": "In our tests on 21 metals, its reflectance near 633 nm missed the measured one by 4 percentage points in the median, but by 19 to 28 in copper, TiN and AuAl₂, and in an earlier test by 38 in VN."}, "notes": ["The spectrum is that of independent particles, without local fields or spin–orbit coupling. The free electrons' damping isn't calculated, but taken as 0.1 eV. The transitions between bands are smeared by 0.1 eV, and their lifetimes, which would smooth peaks and dips, are left out.", "A reflectance is a flat surface's at normal incidence, and the colour is that of its mirror reflection in daylight. They and ε are means over polarisations. The film is free-standing and has that mean ε, and the sunlight is AM1.5G. The sphere is far smaller than the wavelength, and a value for a range is a mean over photon energy.", "The lowest plasmon is taken as the first energy at which ε₁ rises through zero with an ε₂ under 2, or under 5 if that zero is sharp. The strongest peak of energy loss can lie far higher. Over 8 eV ε₁ often grazes zero, so the plasmon can be many eV wide, and another zero could have counted. Its energy hasn't been tested against measurement."], "values": {"unscreened_plasma_energy_of_free_electrons_eV": 4.64, "least_unscreened_plasma_energy_over_polarisations_eV": 3.82, "polarisation_of_plasmon_and_onset": "across c", "lowest_plasmon_eV": 16.19, "interband_onset_eV": null, "reflectance_percent": {"450 nm": 43, "550 nm": 45, "633 nm": 49, "650 nm": 48}, "permittivity_at_633_nm": {"ε1": -0.6, "ε2": 13}, "interband_ε2": {"0.5 eV": 67, "0.75 eV": 35, "1 eV": 20, "1.25 eV": 15, "1.5 eV": 11, "2 eV": 13, "3 eV": 8.9, "5 eV": 8.2}, "plasmonic_quality_−ε1/ε2_at_633_nm": 0.04, "colour_CIELAB": {"L*": 74, "a*": 2, "b*": 4, "C*": 5}, "sunlight_absorbed_by_an_opaque_piece_percent": 41, "daylight_through_a_10_nm_film_percent": 36, "width_of_hyperbolic_range_eV": 0.0, "absorption_of_a_small_sphere_in_water_um2_per_um3": {"400 to 700 nm": 22, "700 to 1350 nm": 8.0}, "mean_interband_ε2_from_800_to_2500_nm": 26}, "structure": {"cell": {"a": 4.013, "c": 9.774}, "sites": [["Y", "2g", 0, 0.5, 0.2377], ["Ni", "1a", 0, 0, 0], ["Ni", "1b", 0.5, 0.5, 0], ["Ni", "2g", 0, 0.5, 0.6494], ["In", "1c", 0.5, 0.5, 0.5], ["Si", "1d", 0, 0, 0.5], ["Si", "2g", 0, 0.5, 0.8799]], "relaxed_in": "r²SCAN", "starting_structure": "a guess, made by putting other elements into a known structure and scaling its cell"}, "ground_state": {"method": "r²SCAN", "program": "dft", "energy_above_hull_meV_per_atom": 64, "magnetic_order": "none"}, "notes_on_the_results": {"notes": ["The free electrons' plasma energy is 4.64 eV (5.0 across c and 3.8 along c). The plasmon is given for light polarised across c, where the crystal conducts best. That polarisation's ε₁ first rises through zero at 1.72 eV, but with an ε₂ of 12 that is too damped to count as a plasmon. The lowest zero that is sharp, or has little loss, is the plasmon at 16.19 eV.", "For light polarised across c, the ε₂ of the transitions between bands is already over 1 at 0.3 eV, the lowest energy that is looked at, so no onset is given. A clear window, in which it stays under 1 just above the plasmon, is looked for only where the plasmon lies under 5 eV.", "At 633 nm, by axis, ε is 0.59 + 15i across c and −3.0 + 9.8i along c.", "The absorption of a small sphere of it in water has no strong, clear peak between 0.5 and 5 eV, but rises to 51 μm² per μm³ by 5 eV. The sphere's plasmon needs ε₁ near −3.5 and a small ε₂.", "From 2.40 eV to 2.90 eV, ε₁ is negative for one polarisation and positive for another, and that is the widest of several such stretches. But to count as hyperbolic it has to be larger in size than ε₂ in both, and no such range is 0.05 eV wide. Within that stretch it comes nearest at 2.68 eV, where ε is −2.0 + 11i across c and 2.5 + 9.1i along c."]}, "run_times": {"this_property": ["r²SCAN single point with independent-particle optics (10 atoms, 384 k-points, 192-point k-mesh for the optics, 141 bands, k·p interpolation between the k-points): 97 s on 4 vCPUs (AMD EPYC)."]}}